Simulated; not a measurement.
{"formula": "Ba6PS3Cl2", "space_group": "C2/m", "property": "relaxed structure and formation energy", "method": {"name": "r²SCAN+rVV10", "program": "dft"}, "notes": ["A learned potential took the relaxation's first steps, and DFT finished it. No distortion of lower symmetry was looked for, except any that an order of spins or orbitals brings, so the crystal may be unstable against one.", "The hull is built from a list of measured and predicted phases of these elements, in the same method. Most of those were relaxed by a learned potential and then loosely by DFT, which in a few left the potential's cell as it was.", "The states at the Fermi level are averaged over about 0.1 eV.", "A label such as Ba1 counts that element's sites, in the structure's order.", "Our list of phases has no other structure of this formula, so none was compared."], "values": {"formation_energy_eV_per_atom": -2.284, "energy_above_hull_meV_per_atom": 3, "cohesive_energy_eV_per_atom": 4.68, "band_gap_eV": 0.0, "states_at_fermi_level_per_eV_per_atom": 0.23, "unenhanced_sommerfeld_coefficient_mJ_per_K2_per_mol_of_atoms": 0.55, "density_g_per_cm3": 4.31, "volume_Å3_per_atom": 32.82, "magnetic_order": "none", "dimensions_of_bonding": 3, "is_polar": false, "nearest_neighbours_Å": {"Ba–S": 3.13, "Ba–P": 3.17, "Ba–Cl": 3.27}, "neighbours": {"Ba1": "3 S (2 at 3.15 and 1 at 3.24 Å), 1 P at 3.17 Å and 2 Cl at 3.27 Å [BaS₃PCl₂ octahedron]", "Ba2": "3 S (2 at 3.13 and 1 at 3.22 Å), 1 P at 3.17 Å and 2 Cl at 3.28 Å [BaS₃PCl₂ octahedron]", "P": "6 Ba at 3.17 Å", "S1": "6 Ba (4 at 3.13 and 2 at 3.24 Å)", "S2": "6 Ba (2 at 3.13, 2 at 3.15 and 2 at 3.22 Å)", "Cl": "6 Ba (2 at 3.27 and 4 at 3.28 Å)"}, "lowest_mixture_of_other_formulas": [{"formula": "Ba6S5Cl", "space_group": "C2/m", "share_of_atoms": 0.5, "formation_energy_eV_per_atom": -2.439, "structure_is_from": "Alexandria"}, {"formula": "Ba6P2SCl3", "space_group": "C2/m", "share_of_atoms": 0.5, "formation_energy_eV_per_atom": -2.135, "structure_is_from": "Alexandria"}], "energy_above_that_mixture_meV_per_atom": 3}, "structure": {"cell": {"a": 7.837, "b": 13.553, "c": 7.862, "beta": 109.39}, "sites": [["Ba", "4i", 0.2359, 0, 0.7419], ["Ba", "8j", 0.2475, 0.1611, 0.2592], ["P", "2a", 0, 0, 0], ["S", "2d", 0, 0.5, 0.5], ["S", "4h", 0, 0.1685, 0.5], ["Cl", "4g", 0, 0.3336, 0]], "relaxed_in": "r²SCAN+rVV10", "before_relaxation": {"source": "a calculated one from the Alexandria database", "space_group": "C2/m", "cell": {"a": 7.94, "b": 13.747, "c": 7.948, "beta": 109.45}, "sites": [["Ba", "4i", 0.2327, 0, 0.7413], ["Ba", "8j", 0.2466, 0.1597, 0.2608], ["P", "2a", 0, 0, 0], ["S", "2d", 0, 0.5, 0.5], ["S", "4h", 0, 0.1686, 0.5], ["Cl", "4g", 0, 0.3337, 0]]}}, "notes_on_the_results": {"notes": ["Through its 1 P, 3 S and 2 Cl, each Ba shares edges with 12 Ba, and corners with 6 Ba (Ba–P/S/Cl–Ba 176 to 180°).", "The formation energy is relative to bcc Ba, black P (measured enthalpies usually start from red P or else from white P, which lies higher), orthorhombic S₈ and Cl₂ molecules.", "No moments survive from a start with parallel spins.", "Its Fermi level lies about 0.6 eV above a gap of about 1.2 eV, with 1 electron between them for every 12 atoms."], "on_the_method": {"known_error": "On compounds with a large volume per atom in our tests, it missed measured formation enthalpies by 0.06 eV per atom and volumes by 1.7% on average. Its competing phases and elements may have used any of our builds. Put on one zero, their energies agreed within 0.13 meV per atom in nine of ten, but about one magnetic run in fifty ended in another state."}}, "run_times": {"relaxation_and_ground_state": ["The learned potential PET-MAD, first guess at the structure, which DFT may not use (12 atoms): 10 s on 4 vCPUs (AMD EPYC).", "r²SCAN+rVV10 single point (12 atoms, 3×3×3 k-mesh, spin-polarised): 26 s on 4 vCPUs (Intel Xeon).", "r²SCAN+rVV10 single point, 3 runs (12 atoms): from 8 s (84 k-points, light settings) to 10 s (84 k-points, spin-polarised, light settings) on 16 vCPUs (Intel Xeon), summing to 28 s.", "r²SCAN+rVV10 relaxation (12 atoms, 96 k-points, 4 steps): 16 s on 16 vCPUs (Intel Xeon).", "r²SCAN+rVV10 single point with band energies (12 atoms, 5×5×5 k-mesh, bands at 189 k-points): 21 s on 16 vCPUs (Intel Xeon).", "Together these used 20 vCPU-minutes."]}}